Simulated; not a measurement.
{"formula": "OsSbS", "space_group": "P2_1/c", "property": "Mössbauer parameters", "of": {"nucleus": "121Sb"}, "method": {"name": "r²SCAN", "program": "dft", "known_error": "In our tests its isomer shifts missed 16 measured ones by 0.5 mm/s on average, and its quadrupole couplings missed 83 measured ones of various elements, three of them Sb's, by 10% in the median."}, "notes": ["The parameters are for atoms at rest. Velocities are for the γ ray of 37.13 keV. The coupling is eQVzz, for the ground level's tabulated quadrupole moment Q of −543 mb (Stone, IAEA, INDC(NDS)-0833, 2021).", "The isomer shift is against InSb, from the density at the nucleus by a straight line that is fitted to the measured shifts of 16 sites. In our tests that line put InSb itself at +0.47 mm/s, and not at zero. How well it ranks similar crystals hasn't been tested.", "Spin–orbit coupling is left out, which can move the gradients at and beside Os and Sb. In our tests it moved some heavy elements' by next to nothing, and Bi's in Bi₂Se₃ by over half.", "The remaining notes are on the crystal's structure and ground state.", "The gap in r²SCAN is typically 20 to 30% too narrow, by our tests."], "values": {"sites": {"Sb": {"isomer_shift_mm_per_s": 0.21, "quadrupole_coupling_mm_per_s": -17.47, "Vzz_1e21_V_per_m2": 39.9, "asymmetry": 0.13, "Vzz_axis": "towards a neighbouring S"}}}, "structure": {"cell": {"a": 6.243, "b": 6.164, "c": 6.252, "beta": 111.48}, "sites": [["Os", "4e", 0.2044, 0.0132, 0.1978], ["Sb", "4e", 0.3509, 0.6296, 0.1277], ["S", "4e", 0.1466, 0.1323, 0.8197]], "relaxed_in": "r²SCAN", "starting_structure": "a calculated one from the Materials Project"}, "ground_state": {"method": "r²SCAN", "program": "dft", "energy_above_hull_meV_per_atom": 0, "magnetic_order": "none"}, "notes_on_the_results": {"notes": ["By Löwdin's projections, Sb's valence shell holds 1.65 s and 3.16 p electrons, of which the p orbital along the axis of Vzz holds 0.82 electrons, and the two across it 1.17 each on average. These counts move charge from anions to cations, so they compare only between sites with like neighbours, and to about 0.03 electron. In our tests such counts followed large changes of a gradient, but not always those of about 10%. In a few test crystals an s electron was worth about −19 mm/s of shift, and a p electron +1."]}, "run_times": {"this_property": ["r²SCAN single point with electric field gradients (12 atoms, 180 k-points): 11 s on 4 vCPUs (AMD EPYC).", "r²SCAN single point (12 atoms, 180 k-points): 21 s on 4 vCPUs (AMD EPYC).", "Together these used 2.1 vCPU-minutes."]}}